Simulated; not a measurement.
{"formula": "Rh2CrAl", "space_group": "P4/mmm", "property": "plasma frequency and Fermi velocity", "method": {"name": "r²SCAN", "program": "The DFT code and BoltzTraP2 26.3.1", "known_error": "In our tests on 28 metals, its plasma frequencies missed the measured ones by 13% in the median and were mostly too high, most of all in the magnets Fe and FeSn, at 1.7 and 2.6 times the measured."}, "notes": ["BoltzTraP2 interpolated the bands from 453 irreducible k-points. The sums over the Fermi surface are at 300 K, without spin–orbit coupling. The plasma frequency is Drude's, unscreened. All electrons are taken to have one mean free path λ, which isn't calculated. Correlations that make electrons heavier are left out.", "These are the figures of the magnetic order that is given, and can change much with that order.", "The remaining notes are on the crystal's structure and ground state.", "r²SCAN puts the magnetic metals Cr, Fe and Co too low in energy beside many of their compounds, so one that has been made can seem unstable, most of all where that element is among its competing phases.", "r²SCAN can give a metal moments that are too large, or that the real one lacks, and can choose the wrong order."], "structure": {"cell": {"a": 4.245, "c": 3.009}, "sites": [["Rh", "2e", 0, 0.5, 0.5], ["Cr", "1a", 0, 0, 0], ["Al", "1c", 0.5, 0.5, 0]], "relaxed_in": "r²SCAN", "starting_structure": "a calculated one from the Alexandria database"}, "values": {"plasma_frequency_eV": 3.19, "rms_fermi_velocity_1e5_m_per_s": 3.28, "resistivity_times_mean_free_path_1e-16_ohm_m2": 16.4, "lowest_plasma_frequency_eV": 3.08, "highest_plasma_frequency_eV": 3.42, "resistivity_times_mean_free_path_along_best_axis_1e-16_ohm_m2": 14.9, "resistivity_times_mean_free_path_along_worst_axis_1e-16_ohm_m2": 17.3}, "ground_state": {"method": "r²SCAN", "program": "dft", "energy_above_hull_meV_per_atom": 6, "magnetic_order": "antiferromagnetic"}, "notes_on_the_results": {"notes": ["The plasma frequency is 3.08 eV in the ab plane and 3.42 along c, with a root mean square of 3.19. On their own k-mesh, these sums have 0.49 states per eV and atom at the Fermi level.", "The resistivity times λ is 17.3 × 10⁻¹⁶ Ω m² in the ab plane and 14.9 along c, with a harmonic mean of 16.4."]}, "run_times": {"this_property": ["r²SCAN single point with band energies, 5 runs (8 atoms, 768 k-points, spin-polarised): from 9 s (bands at 75 k-points) to 20 s (bands at 453 k-points) on 16 vCPUs, summing to 68 s.", "BoltzTraP2, band interpolation and Boltzmann transport, 3 runs (8 atoms): from 6 s (10 bands, 75 irreducible k-points) to 7 s (12 bands, 453 irreducible k-points) on 4 vCPUs (Intel Xeon), summing to 19 s.", "Together these used 19 vCPU-minutes."]}}